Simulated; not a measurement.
{"formula": "PbCd2Ni6Te3O18", "space_group": "P6_3/m", "property": "electric field gradients and quadrupole couplings", "method": {"name": "r²SCAN+U (U = 2.4 eV on Ni)", "program": "our DFT code", "known_error": "In our tests on 74 crystals, none a known magnet or with a U, 83 quadrupole couplings lay typically 10% from the measured ones, but small ones can be far off, and in four salts with nearly degenerate d orbitals Fe's Mössbauer splittings were mostly 1.6 to 3 times too large."}, "notes": ["The gradients are for atoms at rest. Vzz is the tensor's principal value of largest size. A coupling is the size of eQVzz/h, for the isotope's tabulated quadrupole moment Q (Stone, IAEA, INDC(NDS)-0833, 2021). A site's number counts its element's sites in the structure's order.", "Spin–orbit coupling is left out, which can move the gradients at and beside Pb and Te. In our tests it moved some heavy elements' by next to nothing, and Bi's in Bi₂Se₃ by over half.", "The gradient at Ni is less sure than the known error says. In our repeats of gradients over 0.3 × 10²¹ V/m² that passed our other checks, our DFT code's and VASP's sizes differed by over a quarter at 17 of 48 sites of Ni and 12 of 44 of Ir, against 4% of all others.", "We haven't compared a gradient at Pb with measurement, so the known error doesn't cover it.", "The gradients are those of the magnetic state, whose order, uneven filling of the orbitals or slight distortion can give a site a gradient or an asymmetry that the structure's symmetry forbids. Where it makes a site's atoms differ, the largest is given. An NQR line leaves out the hyperfine field of that order, which would split it.", "The remaining notes are on the crystal's structure and ground state.", "In our tests on oxides of divalent Mn or Ni, the gap in r²SCAN with a U was mostly too narrow, by up to 1.8 eV.", "r²SCAN+U can choose the wrong magnetic order, or give one to a crystal that really has none."], "values": {"sites": {"Pb": {"Vzz_1e21_V_per_m2": 22.0, "asymmetry": 0.0}, "Cd": {"Vzz_1e21_V_per_m2": -7.68, "asymmetry": 0.0}, "Ni": {"Vzz_1e21_V_per_m2": -2.27, "asymmetry": 0.33, "isotope": "61Ni", "quadrupole_coupling_size_MHz": 8.91, "highest_NQR_line_MHz": 4.53}, "Te": {"Vzz_1e21_V_per_m2": 1.8, "asymmetry": 0.71}, "O1": {"Vzz_1e21_V_per_m2": 7.39, "asymmetry": 0.13, "Vzz_axis": "at right angles to c (towards a neighbouring Te)", "isotope": "17O", "quadrupole_coupling_size_MHz": 4.58, "highest_NQR_line_MHz": 1.37}, "O2": {"Vzz_1e21_V_per_m2": 11.8, "asymmetry": 0.28, "Vzz_axis": "at right angles to c (towards a neighbouring Te)", "isotope": "17O", "quadrupole_coupling_size_MHz": 7.31, "highest_NQR_line_MHz": 2.16}, "O3": {"Vzz_1e21_V_per_m2": 10.2, "asymmetry": 0.41, "Vzz_axis": "towards a neighbouring Te", "isotope": "17O", "quadrupole_coupling_size_MHz": 6.29, "highest_NQR_line_MHz": 1.83}, "O4": {"Vzz_1e21_V_per_m2": 11.0, "asymmetry": 0.37, "Vzz_axis": "towards a neighbouring Te", "isotope": "17O", "quadrupole_coupling_size_MHz": 6.82, "highest_NQR_line_MHz": 1.99}}}, "structure": {"cell": {"a": 9.387, "c": 8.925}, "sites": [["Pb", "2b", 0, 0, 0], ["Cd", "4f", "1/3", "2/3", 0.064], ["Ni", "12i", 0.0094, 0.3585, 0.0887], ["Te", "6h", 0.3598, 0.3364, 0.25], ["O", "6h", 0.1283, 0.5485, 0.25], ["O", "6h", 0.2941, 0.1083, 0.25], ["O", "12i", 0.1015, 0.7963, 0.0919], ["O", "12i", 0.1237, 0.5174, 0.5894]], "relaxed_in": "r²SCAN+U (U = 2.4 eV on Ni)", "starting_structure": "a calculated one from the Materials Project"}, "ground_state": {"method": "r²SCAN+U", "program": "our DFT code", "energy_above_hull_meV_per_atom": 0, "magnetic_order": "antiferromagnetic"}, "notes_on_the_results": {"notes": ["By Löwdin's projections, O2's p orbital along the axis of Vzz holds 1.51 electrons, and the two across it 1.82 each on average; O3's p orbital along the axis of Vzz holds 1.52 electrons, and the two across it 1.80 each on average; O4's p orbital along the axis of Vzz holds 1.54 electrons, and the two across it 1.82 each on average. These counts move charge from anions to cations, so they compare only between sites with like neighbours, and to about 0.03 electron. In our tests such counts followed large changes of a gradient, but not always those of about 10%."]}, "run_times": {"this_property": ["Our DFT code, r²SCAN+U single point with electric field gradients (60 atoms, 80 k-points, spin-polarised): 1.9 min on 16 vCPUs (AMD EPYC).", "Our DFT code, r²SCAN+U single point (60 atoms, 80 k-points, spin-polarised): 7.6 min on 16 vCPUs (Intel Xeon).", "Together these used 2.5 vCPU-hours."]}}